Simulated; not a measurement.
{"formula": "TiPd3", "space_group": "P6_3/mmc", "property": "vacancy", "of": {"defect": "Ti vacancy", "charge": 0}, "method": {"name": "r²SCAN supercell, relaxed in a fixed cell", "program": "dft", "known_error": "In 25 pure metals the vacancy's energy was 0.3 eV from the measured one on average and up to 1.1 eV off; no alloy or metallic compound was checked, and of magnetic compounds only two oxides, whose O vacancies were 0.3 and 0.9 eV too high."}, "notes": ["An element's sites are numbered in the order in which the structure lists them."], "values": {"formation_energy_with_its_atom_put_in_its_element_eV": null, "element_as": null, "change_of_net_moment_muB": null}, "structure": {"cell": {"a": 5.506, "c": 8.993}, "sites": [["Ti", "2a", 0, 0, 0], ["Ti", "2c", "1/3", "2/3", 0.25], ["Pd", "6g", 0.5, 0, 0], ["Pd", "6h", 0.8336, 0.6672, 0.25]], "relaxed_in": "r²SCAN", "starting_structure": "a calculated one from the Materials Project"}, "ground_state": {"method": "r²SCAN", "program": "dft", "energy_above_hull_meV_per_atom": 0, "magnetic_order": "none"}, "notes_on_the_results": {"notes": ["Its energy isn't settled. The electrons or holes that it frees crowd the bands of so small a supercell, which can make its energy far too high. In a supercell of 48 atoms that repeats every 9.5 Å, the calculation gave 2.77 eV for the vacancy on Ti2, against ω-Ti (space group P6/mmm, lower in r²SCAN than its usual form). A lone vacancy's energy in this crystal may be very different, so nothing here counts as a value. A learned potential (PET-OMat) gave DFT its first guess."]}, "run_times": {"this_property": ["The learned potential PET-OMat, relaxations of a supercell with a vacancy (47 atoms, 2 defect positions): 24 s on 16 vCPUs (AMD EPYC).", "r²SCAN relaxation in a fixed cell, 3 runs (25 k-points): from 54 s (47 atoms, 4 steps) to 6.4 min (48 atoms, 3 steps) on 16 vCPUs, summing to 9.2 min.", "r²SCAN single point, 7 runs: from 24 s (16 atoms, 648 k-points) to 6.8 min (47 atoms, 6×6×6 k-mesh) on 16 vCPUs, summing to 13 min.", "r²SCAN single point, 2 runs: 8 s (16 atoms, 75 k-points) and 79 s (47 atoms, 25 k-points) on 4 vCPUs (AMD EPYC).", "Together these used 6.1 vCPU-hours.", "Its runs, timed or not, include those on the perfect crystal, but not any shared ones behind its element's energy."]}}